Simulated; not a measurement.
{"formula": "Ce3Si6N11", "space_group": "P4bm", "property": "electronic permittivity and Born charges", "method": {"name": "HSE06 perturbation theory, with the ions held, on the structure from r²SCAN, in its magnetic order and averaged over that order's domains", "program": "dft", "known_error": "In our tests of HSE06 on 15 magnetic insulators, beside four in which it gave no value or didn't finish, the electronic permittivity was typically 6% from the measured one, and no crystal's mean error was much over 10%, except in two compounds of Eu, whose values were 20 and 51% too high."}, "notes": ["The indices and the reflectance, at normal incidence, hold well below the gap and above the vibrations, and the polarisability is by Clausius and Mossotti's relation. A single permittivity is a mean over directions, and the single index and the reflectance follow from the mean electronic permittivity. The principal indices are listed lowest first, and the birefringence is their spread.", "Tensors have x along a and y in the plane of a and b, and a Born tensor is that of the atom at its site's listed position, with a row for each direction of the field. An element's sites are numbered in the structure's order.", "The structure's stability wasn't tested in HSE06.", "The remaining notes are on the crystal's structure and ground state.", "r²SCAN leaves the 4f electron of trivalent Ce at the Fermi level, which can make an insulator a metal. A partly filled 4f shell has several states in r²SCAN, and a calculation can end in one that is up to 0.1 eV per atom above the lowest.", "Beside the open 4f shell of trivalent Ce, Eu or Yb, the gap in r²SCAN usually opens at the 4f levels, and was 4 to 8 times too narrow in our tests on five oxides.", "r²SCAN can choose the wrong magnetic order, or give one to a crystal that really has none."], "caution": "Some of these results are doubtful; see the notes after them.", "values": {"electronic_permittivity": 4.93, "refractive_index": 2.22, "principal_refractive_indices": [2.169, 2.246, 2.246], "birefringence": 0.078, "reflectance_below_the_gap": 0.144, "electronic_polarisability_Å3_per_formula_unit": 33.7, "electronic_permittivity_tensor": [[5.05, 0, 0], [0, 5.05, 0], [0, 0, 4.7]], "born_charges_e": [{"site": "Ce1", "mean": 3.82, "tensor": [[4.03, -0.02, 0], [0.02, 4.03, 0], [0, 0, 3.41]]}, {"site": "Ce2", "mean": 3.95, "tensor": [[4.27, -0.21, -0.2], [-0.21, 4.27, -0.2], [-0.17, -0.17, 3.3]]}, {"site": "Si1", "mean": 3.31, "tensor": [[3.56, 0.42, 0.08], [0.42, 3.56, 0.08], [-0.02, -0.02, 2.79]]}, {"site": "Si2", "mean": 3.23, "tensor": [[3.26, 0.43, 0.07], [0.22, 2.8, -0.32], [0.06, -0.29, 3.64]]}, {"site": "N1", "mean": -3.07, "tensor": [[-3.95, -0.6, 0], [-0.6, -3.95, 0], [0, 0, -1.3]]}, {"site": "N2", "mean": -2.64, "tensor": [[-2.44, 0.51, -0.27], [0.51, -2.44, -0.27], [-0.16, -0.16, -3.04]]}, {"site": "N3", "mean": -2.85, "tensor": [[-2.62, -0.29, 0.09], [-0.24, -2.89, 0.32], [0.06, 0.32, -3.05]]}, {"site": "N4", "mean": -2.87, "tensor": [[-3.42, -0.1, -0.18], [-0.01, -2.57, 0.21], [-0.21, 0.11, -2.64]]}]}, "structure": {"cell": {"a": 10.133, "c": 4.853}, "sites": [["Ce", "2a", 0, 0, 0], ["Ce", "4c", 0.1805, 0.6805, 0.0052], ["Si", "4c", 0.3827, 0.8827, 0.0469], ["Si", "8d", 0.0787, 0.2093, 0.5357], ["N", "2b", 0.5, 0, 0.0719], ["N", "4c", 0.3465, 0.8465, 0.7], ["N", "8d", 0.0749, 0.2312, 0.1832], ["N", "8d", 0.0797, 0.8215, 0.6457]], "relaxed_in": "r²SCAN", "starting_structure": "a calculated one from the Materials Project"}, "ground_state": {"method": "r²SCAN", "program": "dft", "energy_above_hull_meV_per_atom": 0, "magnetic_order": "ferromagnetic", "kind_of_order_is_decided_in_this_method": false}, "notes_on_the_results": {"notes": ["Where the gap without exact exchange is narrow or closed, as it is here, HSE06's electronic permittivity can be far off.", "The remaining notes are on the crystal's structure and ground state.", "A distortion to a lower symmetry shifts atoms by up to 0.01 Å, which is averaged out in the structure that is given."]}, "run_times": {"this_property": ["HSE06 single point (40 atoms, 24 k-points, spin-polarised): 48 min on 16 vCPUs (AMD EPYC).", "HSE06 DFPT permittivity and Born charges with their ground state (40 atoms, 24 k-points, spin-polarised): 2.6 h on 32 vCPUs (Intel Xeon).", "Together these used 95 vCPU-hours."]}}